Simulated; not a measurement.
{"formula": "Y4Rh3Ge", "space_group": "Pmm2", "property": "plasma frequency and Fermi velocity", "method": {"name": "r²SCAN", "program": "The DFT code and BoltzTraP2 26.3.1", "known_error": "In our tests on 28 metals, its plasma frequencies missed the measured ones by 13% in the median and were mostly too high, most of all in the magnets Fe and FeSn, at 1.7 and 2.6 times the measured."}, "notes": ["BoltzTraP2 interpolated the bands from 225 irreducible k-points. The sums over the Fermi surface are at 300 K, without spin–orbit coupling. The plasma frequency is Drude's, unscreened. All electrons are taken to have one mean free path λ, which isn't calculated. Correlations that make electrons heavier are left out."], "values": {"plasma_frequency_eV": 2.23, "rms_fermi_velocity_1e5_m_per_s": 2.96, "resistivity_times_mean_free_path_1e-16_ohm_m2": 32.1, "lowest_plasma_frequency_eV": 1.43, "highest_plasma_frequency_eV": 2.85, "resistivity_times_mean_free_path_along_best_axis_1e-16_ohm_m2": 20.6, "resistivity_times_mean_free_path_along_worst_axis_1e-16_ohm_m2": 70.6}, "structure": {"cell": {"a": 3.906, "b": 4.166, "c": 10.644}, "sites": [["Y", "1a", 0, 0, 0], ["Y", "1b", 0, 0.5, 0.2899], ["Y", "1c", 0.5, 0, 0.5033], ["Y", "1d", 0.5, 0.5, 0.7789], ["Rh", "1a", 0, 0, 0.73], ["Rh", "1b", 0, 0.5, 0.5602], ["Rh", "1c", 0.5, 0, 0.2177], ["Ge", "1d", 0.5, 0.5, 0.07]], "relaxed_in": "r²SCAN", "starting_structure": "a calculated one from the Alexandria database"}, "ground_state": {"method": "r²SCAN", "program": "dft", "energy_above_hull_meV_per_atom": 60, "magnetic_order": "none"}, "notes_on_the_results": {"notes": ["The plasma frequency is 2.85 eV along a, 2.19 along b and 1.43 along c, with a root mean square of 2.23. On their own k-mesh, these sums have 0.47 states per eV and atom at the Fermi level.", "The resistivity times λ is 20.6 × 10⁻¹⁶ Ω m² along a, 32.4 along b and 70.6 along c, with a harmonic mean of 32.1."]}, "run_times": {"this_property": ["r²SCAN single point with band energies (8 atoms, 270 k-points, bands at 90 k-points): 29 s on 4 vCPUs (AMD EPYC).", "r²SCAN single point with band energies, 2 runs (8 atoms, 270 k-points): 12 s (bands at 225 k-points) and 20 s (bands at 320 k-points) on 16 vCPUs (AMD EPYC).", "BoltzTraP2, band interpolation and Boltzmann transport, 2 runs (8 atoms, 5 bands): 2 s (90 irreducible k-points) and 4 s (225 irreducible k-points) on 4 vCPUs (AMD EPYC).", "Together these used 11 vCPU-minutes."]}}